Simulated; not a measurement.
{"formula": "Rb2AgVS4", "space_group": "Fddd", "property": "surface energy and band edges", "of": {"face": "(0 1 1)", "termination": "Rb, with S at 0.32 Å beneath it as cut"}, "method": {"name": "r²SCAN+rVV10 on a slab, with HSE06 for the band edges that are marked so", "program": "dft", "known_error": "In our tests on ten faces, ionisation energies were on average 0.4 eV off in HSE06 and 0.8 in r²SCAN, and up to 1.1 and 1.7 too low (MgO), and seven faces' affinities 0.3 and 0.4 eV off on average, and up to 0.9 and 1.2; the surface energy is untested."}, "notes": ["The cut breaks 15.7 Rb–S (3.33 to 3.76 Å) bonds per nm², for the two new faces together.", "The slab is bare and stoichiometric. A learned potential (PET-OMat) chose its cut and starting positions, from which r²SCAN+rVV10 relaxed it, with its middle held. A reconstruction may have been missed.", "The remaining notes are on the crystal's structure and ground state.", "r²SCAN+rVV10 puts Cu's and Ag's filled d levels too high, so such a compound's gap is typically 0.6 to 1.1 eV too narrow, and can close."], "structure": {"origin_choice": 2, "cell": {"a": 5.784, "b": 13.261, "c": 22.892}, "sites": [["Rb", "16g", 0.125, 0.125, 0.4439], ["Ag", "8a", 0.125, 0.125, 0.125], ["V", "8b", 0.125, 0.125, 0.625], ["S", "32h", 0.0796, 0.2773, 0.9309]], "relaxed_in": "r²SCAN+rVV10", "starting_structure": "a measured one from the Crystallography Open Database", "slab": {"atoms": 48, "thickness_A": 17.2, "surface_cell": {"a": 5.78, "b": 13.23, "gamma": 90.0}}}, "values": {"surface_energy_J_per_m2": 0.24, "ionisation_energy_eV": 4.14, "electron_affinity_eV": 2.57, "ionisation_energy_hse06_eV": 4.5, "electron_affinity_hse06_eV": 2.14, "gap_at_face_eV": 1.57, "tensile_surface_stress_averaged_over_directions_N_per_m": 0.2, "outer_atoms_move_out_from_slab_middle_A": {"Rb": -0.21}}, "ground_state": {"method": "r²SCAN+rVV10", "program": "dft", "energy_above_hull_meV_per_atom": 0, "magnetic_order": "none"}, "run_times": {"this_property": ["The learned potential PET-OMat, first guess at the structure, which DFT may not use (16 atoms): 10 s on 4 vCPUs (AMD EPYC).", "The learned potential PET-OMat, screening and relaxations of candidate slabs, 3 runs (at most 128 atoms): from 53 s (1 face) to 12 min (15 faces) on 16 vCPUs, summing to 14 min.", "r²SCAN+rVV10 relaxation in a fixed cell, 6 runs (cell with vacuum): from 12 s (16 atoms, 9 k-points, 5 steps) to 37 s (48 atoms, 6 k-points, 5 steps) on 16 vCPUs (AMD EPYC), summing to 2.7 min.", "r²SCAN+rVV10 single point, 6 runs: from 15 s (16 atoms, 32 k-points) to 34 s (32 atoms, 3 k-points, cell with vacuum) on 4 vCPUs (AMD EPYC), summing to 2.1 min.", "r²SCAN+rVV10 single point, 6 runs (cell with vacuum): from 14 s (32 atoms, 6 k-points) to 31 s (48 atoms, 8 k-points) on 16 vCPUs (AMD EPYC), summing to 2.0 min.", "r²SCAN+rVV10 single point with band energies, 3 runs (cell with vacuum): from 35 s (32 atoms, 12 k-points, bands at 29 k-points) to 50 s (48 atoms, 8 k-points, bands at 18 k-points) on 16 vCPUs (AMD EPYC), summing to 2.1 min.", "r²SCAN+rVV10 single point with band energies, 2 runs (16 atoms, bands at 1 k-point): 14 s (24 k-points) and 15 s (30 k-points) on 4 vCPUs (AMD EPYC).", "HSE06 single point with band energies (16 atoms, 30 k-points, bands at 1 k-point): 20 s on 16 vCPUs (AMD EPYC).", "HSE06 single point, 3 runs (cell with vacuum): from 19 s (16 atoms, 6 k-points) to 84 s (32 atoms, 6 k-points) on 16 vCPUs (AMD EPYC), summing to 2.4 min.", "Together these used 6.5 vCPU-hours.", "These runs were for 3 cuts of its faces together."]}}